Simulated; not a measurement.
{"formula": "CsFe2Se3", "space_group": "Cmcm", "property": "magnetocrystalline anisotropy and orbital moments", "method": {"name": "r²SCAN with spin–orbit coupling, by second variation with a local stand-in for r²SCAN's exchange–correlation kernel in the spins' response", "program": "dft", "known_error": "On insulators with first-row d³ or high-spin d⁵ ions in our tests, it missed the measured anisotropy by up to 0.35 meV per magnetic atom."}, "notes": ["Orbital moments are means over a site's atoms, within atomic spheres, in second variation, and positive where parallel to the atom's spin.", "The finest k-mesh has 144 points, with 346 empty bands and a smearing of 0.05 eV.", "The anisotropy is for 0 K, and includes the dipolar energy. We haven't tested the orbital moments against measurements.", "The remaining notes are on the crystal's structure and ground state.", "Without a U, the gap in r²SCAN+rVV10 of a compound with moments on an open d shell can be several times too narrow.", "r²SCAN+rVV10 can choose the wrong magnetic order, or give one to a crystal that really has none."], "caution": "Some of these results are doubtful; see the notes after them.", "structure": {"cell": {"a": 9.711, "b": 11.84, "c": 5.733}, "sites": [["Cs", "4c", 0, 0.1626, 0.25], ["Fe", "8e", 0.3615, 0, 0], ["Se", "4c", 0, 0.6225, 0.25], ["Se", "8g", 0.2295, 0.8874, 0.25]], "relaxed_in": "r²SCAN+rVV10", "starting_structure": "a calculated one from the Materials Project"}, "values": {"anisotropy_constant_MJ_per_m3": 0.16, "anisotropy_energy_meV_per_magnetic_atom": 0.083, "easy_axis": "[1 0.03 0]", "direction_is_clear_of_the_known_error": false, "orbital_moments_μB": {"spins along [1 0.03 0]": {"Fe": 0.058}, "spins along [−0.04 1 0]": {"Fe": 0.056}}}, "ground_state": {"method": "r²SCAN+rVV10", "program": "dft", "energy_above_hull_meV_per_atom": 0, "magnetic_order": "antiferromagnetic"}, "notes_on_the_results": {"notes": ["In the calculated order, spins are parallel out to 2.69 Å, and opposed in all of the Fe–Fe pairs at 2.87 Å and in all at 3.93 Å. The real crystal's pattern can be another.", "Spin–orbit coupling is added to the collinear state by second variation. In r²SCAN the spin moments within atomic spheres are Fe ±3.19 μB. Without spin–orbit coupling, and on a rough k-mesh, the gap is about 1.3 eV.", "The easiest direction comes out as [1 0.03 0]. Spins along [−0.04 1 0] cost 0.083 meV per magnetic atom more, and along c, the hardest, 0.084. The barrier between the first two is K = 0.161 MJ/m³. In our tests on insulators semilocal functionals have missed by as much as this K, so which direction is easiest is in some doubt. The order has less symmetry than the crystal, and this is for the domain whose spins are reversed by the shortest step along [1 −1 0] and kept by that along [110].", "In meV per magnetic atom, the energy along [−0.04 1 0] less that along [1 0.03 0] is made of +0.045 from spin–orbit coupling in second variation and +0.038 from the dipolar fields of every atom's moment, an anion's too (without a sample's shape). Half the change in each element's spin–orbit energy is Cs +0.008, Fe −0.077, Se +0.113. That splits what two elements cause together equally between them, and would add up to the first part if second order were exact."]}, "run_times": {"this_property": ["r²SCAN single point with force-theorem magnetic anisotropy, 2 runs (24 atoms, 18 k-points, spin-polarised): 68 s and 8.5 min (144-point k-mesh for the non-self-consistent bands) on 16 vCPUs (AMD EPYC).", "pymatgen, Ewald sums of magnetic dipoles: 1 s on 4 vCPUs (AMD EPYC).", "Together these used 2.6 vCPU-hours."]}}